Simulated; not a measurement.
{"formula": "YNbNi", "space_group": "Pmmn", "property": "electric field gradients and quadrupole couplings", "method": {"name": "r²SCAN", "program": "our DFT code", "known_error": "In our tests on 74 crystals, 83 quadrupole couplings of various elements lay typically 10% from the measured ones, and within 25% four times in five, though small ones can be far off."}, "notes": ["The gradients are for atoms at rest. Vzz is the tensor's principal value of largest size. A coupling is the size of eQVzz/h, for the isotope's tabulated quadrupole moment Q (Stone, IAEA, INDC(NDS)-0833, 2021).", "The gradient at Ni is less sure than the known error says. In our repeats of gradients over 0.3 × 10²¹ V/m² that passed our other checks, our DFT code's and VASP's sizes differed by over a quarter at 17 of 48 sites of Ni and 12 of 44 of Ir, against 4% of all others."], "caution": "Some of these results are doubtful; see the notes after them.", "structure": {"origin_choice": 2, "cell": {"a": 3.364, "b": 4.321, "c": 8.011}, "sites": [["Y", "2a", 0.25, 0.25, 0.152], ["Nb", "2b", 0.25, 0.75, 0.4814], ["Ni", "2a", 0.25, 0.25, 0.758]], "relaxed_in": "r²SCAN", "starting_structure": "a calculated one from the Alexandria database"}, "values": {"sites": {"Y": {"Vzz_1e21_V_per_m2": 8.61, "asymmetry": 0.0}, "Nb": {"Vzz_1e21_V_per_m2": 5.36, "asymmetry": 0.09, "Vzz_axis": "along b", "isotope": "93Nb", "quadrupole_coupling_size_MHz": 41.5, "highest_NQR_line_MHz": 6.91}, "Ni": {"Vzz_1e21_V_per_m2": 4.87, "asymmetry": 0.03, "isotope": "61Ni", "quadrupole_coupling_size_MHz": 19.1, "highest_NQR_line_MHz": 9.53}}}, "ground_state": {"method": "r²SCAN", "program": "our DFT code", "energy_above_hull_meV_per_atom": 87, "magnetic_order": "none"}, "notes_on_the_results": {"notes": ["By Löwdin's projections, Nb's d orbitals hold 4.45 electrons, and dxy + dx²−y² − (dxz + dyz)/2 − dz² is −0.21, with z along the axis of Vzz. These counts move charge from anions to cations, so they compare only between sites with like neighbours, and to about 0.03 electron. A positive imbalance makes Vzz more positive, but uneven p orbitals, which aren't counted, often outweigh it.", "At Y and Ni, a coarser mesh of k-points may change the gradient by up to a quarter, or by 0.04 × 10²¹ V/m² where it is small."]}, "run_times": {"this_property": ["Our DFT code, r²SCAN single point with electric field gradients (6 atoms, 3,332 k-points): 11 s on 16 vCPUs (AMD EPYC).", "Our DFT code, r²SCAN single point with electric field gradients (6 atoms, 1,584 k-points): 44 s on 4 vCPUs (Intel Xeon).", "Our DFT code, r²SCAN single point (6 atoms, 792 k-points): 38 s on 4 vCPUs (Intel Xeon).", "Together these used 8.4 vCPU-minutes."]}}